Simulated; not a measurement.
{"formula": "Ga8SbAs7", "space_group": "F-43m", "property": "surface energy and band edges", "of": {"face": "(1 0 0)", "terminations": ["4 Ga, with 4 As at 1.41 Å beneath it as cut", "SbAs3, with 4 Ga at 1.46 Å beneath it as cut"]}, "method": {"name": "r²SCAN on a slab", "program": "dft"}, "notes": ["The cut breaks 9.1 Ga–As (2.45 to 2.48 Å) and 3.0 Ga–Sb (2.57 Å) bonds per nm², for the two new faces together.", "The slab's two sides differ, so its energy and stress are their means, and any pair of numbers is in the order of the terminations.", "The slab is bare and stoichiometric. A learned potential (PET-OMat) chose its cut.", "The values leave out spin–orbit coupling.", "The remaining notes are on the crystal's structure and ground state.", "With spin–orbit coupling a gap in r²SCAN is usually too narrow, so it needn't be nearer the real one than the gap without."], "caution": "Some of these results are doubtful; see the notes after them.", "structure": {"cell": {"a": 11.455}, "sites": [["Ga", "16e", 0.1295, 0.1295, 0.1295], ["Ga", "16e", 0.6247, 0.6247, 0.6247], ["Sb", "4a", 0, 0, 0], ["As", "4b", 0.5, 0.5, 0.5], ["As", "24g", 0.0001, 0.25, 0.25]], "relaxed_in": "r²SCAN", "starting_structure": "an ordered model of a disordered alloy, made by putting other elements into a structure from the Materials Project or the Crystallography Open Database and relaxing it with the learned potential PET-OMat", "slab": {"atoms": 48, "thickness_A": 17.2, "surface_cell": {"a": 8.1, "b": 8.1, "gamma": 90.0}}}, "values": {"mean_surface_energy_J_per_m2": null, "ionisation_energy_eV": null, "electron_affinity_eV": null}, "ground_state": {"method": "r²SCAN", "program": "dft", "energy_above_hull_meV_per_atom": 18, "magnetic_order": "none"}, "notes_on_the_results": {"notes": ["As cut, the slab seems to have an electric field inside, from a polar cut or from charge that passes between its sides, and it wasn't relaxed. Another termination of this face needn't have one. Such a field tilts a slab's levels, and makes its energy depend on its thickness. So its figures are unreliable, and none is given as a value.", "The remaining notes are on the crystal's structure and ground state.", "Without spin–orbit coupling, a narrow gap in r²SCAN of a compound of Sb, Te, Hg or Tl can be too wide as well as too narrow."], "on_the_method": {"known_error": "None applies, since it gives no value."}}, "run_times": {"this_property": ["The learned potential PET-OMat, first guess at the structure, which DFT may not use (16 atoms): 13 s on 4 vCPUs (AMD EPYC).", "The learned potential PET-OMat, screening and relaxations of candidate slabs, 5 runs (at most 128 atoms): from 61 s (1 face) to 2.0 min (7 faces) on 16 vCPUs, summing to 7.2 min.", "r²SCAN single point, 28 runs: from 17 s (48 atoms, 4 k-points, cell with vacuum) to 7.2 min (96 atoms, 28 k-points, cell with vacuum) on 16 vCPUs, summing to 65 min.", "r²SCAN single point, 5 runs: from 36 s (32 atoms, 4 k-points, cell with vacuum) to 80 s (32 atoms, 40 k-points) on 4 vCPUs (AMD EPYC), summing to 4.1 min.", "r²SCAN single point (160 atoms, 16 k-points, cell with vacuum): 13 min on 32 vCPUs (Intel Xeon).", "r²SCAN relaxation in a fixed cell, 4 runs (cell with vacuum): from 50 s (48 atoms, 6 k-points, 5 steps) to 80 s (48 atoms, 9 k-points, 10 steps) on 16 vCPUs, summing to 4.4 min.", "r²SCAN single point with band energies, 2 runs (cell with vacuum): 97 s (48 atoms, 16 k-points, bands at 16 k-points) and 3.2 min (80 atoms, 12 k-points, bands at 14 k-points) on 16 vCPUs (AMD EPYC).", "r²SCAN single point with band energies (16 atoms, 4×4×4 k-mesh, bands at 1 k-point): 11 s on 4 vCPUs (AMD EPYC).", "HSE06 single point (16 atoms, 4×4×4 k-mesh): 40 s on 16 vCPUs (AMD EPYC).", "HSE06 single point, 2 runs (4 k-points, cell with vacuum): 16 min (32 atoms) and 41 min (48 atoms) on 16 vCPUs (AMD EPYC).", "Together these used 44 vCPU-hours.", "These runs were for 9 cuts of its faces together."]}}